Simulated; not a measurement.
{"formula": "Ba4ZnTiTa2O12", "space_group": "I4_1/amd", "property": "band gap under pressure", "method": {"name": "r²SCAN, from cells of slightly less and more volume with the shape and atoms relaxed, at 0 K", "program": "dft", "known_error": "In our tests of r²SCAN on nine mostly stiff crystals without moments, the gap's dE/d ln V was on average 1.0 eV from the measured one and its dE/dP 7 meV per GPa, though a soft crystal's error per GPa can be many times that."}, "notes": ["The slopes leave out spin–orbit coupling, which can change them.", "The remaining notes are on the crystal's structure and ground state.", "The gap in r²SCAN is typically 20 to 30% too narrow, by our tests."], "caution": "Some of these results are doubtful; see the notes after them.", "structure": {"origin_choice": 2, "cell": {"a": 8.112, "c": 16.376}, "sites": [["Ba", "16f", 0.2432, 0, 0], ["Zn", "4a", 0, 0.75, 0.125], ["Ti", "4b", 0, 0.25, 0.375], ["Ta", "8e", 0, 0.25, 0.1264], ["O", "8e", 0, 0.25, 0.0091], ["O", "8e", 0, 0.25, 0.2548], ["O", "16h", 0, 0.0021, 0.3783], ["O", "16h", 0, 0.0091, 0.1298]], "relaxed_in": "r²SCAN", "starting_structure": "a calculated one from the Alexandria database"}, "values": {"gap_slope_with_pressure_meV_per_GPa": -18.6, "gap_slope_with_log_volume_eV": 2.94, "least_direct_gap_slope_with_log_volume_eV": null, "hydrostatic_bulk_modulus_GPa": 158}, "ground_state": {"method": "r²SCAN", "program": "dft", "energy_above_hull_meV_per_atom": 8, "band_gap_eV": 2.55, "band_gap_with_spin_orbit_eV": 2.52, "magnetic_order": "none"}, "notes_on_the_results": {"notes": ["With 2% less and more volume (steps of 0.02 in ln V), and the shape and atoms relaxed, the pressure changes by +3.32 and −3.00 GPa, which is a bulk modulus of 158 GPa. Each 1% of volume changes a by 0.30% and c by 0.39%.", "The r²SCAN gap changes by −60 meV when squeezed and by +58 meV when stretched, so dE/d ln V is 2.94 eV and dE/dP is −18.6 meV per GPa.", "The least direct gap is given no slope, since the cell folds the bands of a smaller one.", "Its elastic constants didn't settle whether the structure is mechanically stable, and these results are for it with its symmetry kept.", "The remaining notes are on the crystal's structure and ground state.", "Learned potentials relaxed some other structures of this formula and put them higher, and DFT didn't calculate them, so one may still be lower."]}, "run_times": {"this_property": ["r²SCAN relaxation in a fixed cell, 5 runs (40 atoms, 75 k-points): from 12 s (1 step) to 33 s (6 steps) on 16 vCPUs (AMD EPYC), summing to 1.9 min.", "r²SCAN single point with band energies, 3 runs (40 atoms, 16 k-points, bands at 15 k-points): 11 to 13 s each on 16 vCPUs (AMD EPYC), summing to 36 s.", "Together these used 39 vCPU-minutes."]}}